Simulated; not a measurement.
{"formula": "Ca3Ag2Au2", "space_group": "Cmmm", "property": "Mössbauer parameters", "of": {"nucleus": "197Au"}, "method": {"name": "r²SCAN", "program": "dft", "known_error": "Those of linear gold(I) were 11 to 38% too small, and those of square-planar gold(III) up to 1.9 mm/s off, most of all where the measured one is near zero."}, "notes": ["Spin–orbit coupling is left out, which can move the gradients at and beside Au. In our tests it moved some heavy elements' by next to nothing, and Bi's in Bi₂Se₃ by over half.", "The line was fitted to shifts from −1.47 to +2.45 mm/s, so one outside that range may be further off."], "structure": {"cell": {"a": 4.281, "b": 21.05, "c": 3.793}, "sites": [["Ca", "2a", 0, 0, 0], ["Ca", "4i", 0, 0.1682, 0], ["Ag", "4j", 0, 0.4285, 0.5], ["Au", "4j", 0, 0.2939, 0.5]], "relaxed_in": "r²SCAN", "starting_structure": "a calculated one from the Alexandria database"}, "values": {"sites": {"Au": {"isomer_shift_mm_per_s": null, "quadrupole_splitting_mm_per_s": 3.0, "Vzz_1e21_V_per_m2": 25.9, "asymmetry": 0.77, "Vzz_axis": "along c"}}}, "ground_state": {"method": "r²SCAN", "program": "dft", "energy_above_hull_meV_per_atom": 96, "magnetic_order": "none"}, "notes_on_the_results": {"notes": ["The parameters are for atoms at rest. Velocities are for the γ ray of 77.3 keV. The splitting has the sign of eQVzz, for the ground level's tabulated quadrupole moment Q of +547 mb (Stone, IAEA, INDC(NDS)-0833, 2021).", "At Au the isomer shift comes out as +6.22 mm/s.", "By Löwdin's projections in the DFT code, Au's d orbitals hold 9.71 electrons, and dxy + dx²−y² − (dxz + dyz)/2 − dz² is −0.01, with z along the axis of Vzz. These counts move charge from anions to cations, so they compare only between sites with like neighbours, and to about 0.03 electron. A positive imbalance makes Vzz more positive, but uneven p orbitals, which aren't counted, often outweigh it.", "The isomer shift is against a source in Pt, from the density at the nucleus by a straight line that is fitted to the measured shifts of 12 sites. It misses those by nearly a fifth of their range, so the shift isn't given as a value."]}, "run_times": {"this_property": ["r²SCAN single point with electric field gradients (7 atoms, 2,340 k-points): 89 s on 4 vCPUs (Intel Xeon).", "r²SCAN single point with electric field gradients on a coarser k-mesh as a check (7 atoms, 1,080 k-points): 96 s on 4 vCPUs (Intel Xeon).", "r²SCAN single point (7 atoms, 528 k-points): 14 s on 4 vCPUs (AMD EPYC).", "Together these used 13 vCPU-minutes."]}}